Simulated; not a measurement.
{"formula": "ScZrCoCu", "space_group": "F-43m", "property": "Bader charges", "method": {"name": "r²SCAN, with Bader's analysis of the density", "program": "our DFT code", "known_error": "In our tests on over 100 crystals, our DFT code's and VASP's mean charges of an element differed by 0.01 e in the median, and by about 0.3 e at most, in perchlorates, where our DFT code's match a calculation with all the electrons."}, "notes": ["A Bader charge is not an oxidation state: in a salt it's usually smaller, and in an alloy it also counts how the atoms share the space.", "Our own script averages the atoms' charges, and gives any maximum of the density on a bond between two like atoms of a non-metal or metalloid to those atoms.", "Electrons between the atoms, as in an electride, count as an atom's unless the density has a maximum there.", "The remaining notes are on the crystal's structure and ground state.", "r²SCAN puts the magnetic metals Cr, Fe and Co too low in energy beside many of their compounds, so one that has been made can seem unstable, most of all where that element is among its competing phases.", "r²SCAN can give a metal moments that are too large, or that the real one lacks, and can choose the wrong order."], "values": {"mean_charges_e": {"Sc": 1.48, "Zr": 1.29, "Co": -1.47, "Cu": -1.3}, "mean_basin_volumes_Å3": {"Sc": 10.9, "Zr": 15.4, "Co": 20.6, "Cu": 19.3}}, "structure": {"cell": {"a": 6.424}, "sites": [["Sc", "4a", 0, 0, 0], ["Zr", "4b", 0.5, 0.5, 0.5], ["Co", "4c", 0.25, 0.25, 0.25], ["Cu", "4d", 0.75, 0.75, 0.75]], "relaxed_in": "r²SCAN", "starting_structure": "a calculated one from the Alexandria database"}, "ground_state": {"method": "r²SCAN", "program": "our DFT code", "energy_above_hull_meV_per_atom": 55, "magnetic_order": "ferromagnetic"}, "run_times": {"this_property": ["Our DFT code, r²SCAN single point with Bader charges (4 atoms, 16×16×16 k-mesh, spin-polarised): 76 s on 4 vCPUs (AMD EPYC)."]}}